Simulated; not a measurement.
{"formula": "In3AlF6", "space_group": "Fmmm", "property": "phonon spectrum", "method": {"name": "harmonic phonons by finite displacements in r²SCAN", "program": "Our DFT code for the forces and phonopy 4.13 for the interpolation, with our own scripts for the force constants and sums", "known_error": "In our tests of r²SCAN, 11 of 136 crystals with a measured structure had an imaginary mode, and in 7 crystals whose lowest mode was at 20i to 73i cm⁻¹, VASP's lay within 9 cm⁻¹ of it."}, "notes": ["The force constants are from frozen waves at 5 distinct wavevectors, on a superlattice that is at least 11 Å across.", "The LO–TO splitting is from Born charges and ε∞ found by perturbation theory in our DFT code with r²SCAN.", "The optical frequencies at Γ are without the shift of the longitudinal modes.", "The zone's boundary is listed only where a wave doubles the cell.", "The dispersion's lines are in the reciprocal axes of the conventional cell, and run from Γ up to the wave that doubles the primitive cell. A point with * is interpolated, which is least sure for the lowest branches, and can make a real mode imaginary. At ζ = 0 the longitudinal modes have their shift for that direction.", "A negative frequency is an imaginary one.", "Wavevectors q are in the reciprocal axes of the conventional cell.", "The remaining notes are on the crystal's structure and ground state.", "The gap of a halide in r²SCAN is typically 25 to 35% too narrow, by our tests."], "caution": "Some of these results are doubtful; see the notes after them.", "values": {"has_imaginary_modes": true, "most_imaginary_frequency_cm-1": -84, "most_imaginary_at": "q = (1, 0, 0)", "highest_frequency_cm-1": 606, "optical_frequencies_at_gamma_cm-1": [-58, -35, -29, 7, 16, 45, 52, 57, 58, 65, 72, 91, 147, 171, 232, 274, 285, 300, 355, 356, 357, 360, 372, 529, 536, 541, 541], "highest_longitudinal_frequency_at_gamma_cm-1": 606, "frequencies_at_zone_boundary_cm-1": {"q = (1, 0, 0)": [-84, -63, -45, -27, -17, 7, 24, 38, 44, 48, 51, 52, 81, 82, 84, 183, 183, 209, 277, 297, 327, 344, 363, 364, 365, 377, 524, 541, 544, 566], "q = (0, 0, 1)": [-78, -46, -30, -20, -15, 11, 28, 40, 45, 62, 73, 89, 90, 105, 126, 157, 182, 183, 275, 303, 312, 351, 361, 362, 366, 373, 525, 540, 543, 576], "q = (0, 1, 0)": [-62, -47, -40, -40, -24, -23, 32, 55, 62, 62, 67, 68, 87, 98, 105, 167, 169, 182, 267, 289, 298, 353, 360, 376, 388, 395, 529, 536, 539, 551], "q = (1/2, 1/2, 1/2)": [-62, -43, -26, -22, -19, 22, 37, 39, 51, 55, 61, 83, 85, 105, 113, 185, 194, 208, 267, 278, 293, 338, 359, 361, 369, 370, 524, 543, 556, 580]}, "dispersion_cm-1": {"(ζ, 0, 0)": {"ζ = 0": [-58, -35, -29, 0, 0, 0, 16, 25, 52, 57, 58, 65, 72, 91, 97, 151, 171, 232, 274, 285, 300, 355, 356, 360, 362, 373, 529, 536, 541, 570], "ζ = 1/2*": [-61, -58, -31, 8, 22, 27, 32, 34, 47, 53, 61, 63, 88, 94, 105, 182, 193, 225, 270, 274, 302, 341, 360, 361, 362, 377, 530, 545, 547, 572], "ζ = 1": [-84, -63, -45, -27, -17, 7, 24, 38, 44, 48, 51, 52, 81, 82, 84, 183, 183, 209, 277, 297, 327, 344, 363, 364, 365, 377, 524, 541, 544, 566]}, "(0, ζ, 0)": {"ζ = 0": [-35, -29, 0, 0, 0, 7, 16, 45, 51, 52, 58, 65, 72, 91, 147, 171, 192, 232, 274, 285, 300, 355, 357, 360, 364, 373, 529, 536, 541, 606], "ζ = 1/2*": [-43, -40, -31, -31, -10, 22, 43, 44, 50, 52, 63, 65, 73, 89, 155, 160, 178, 199, 275, 281, 300, 342, 358, 358, 373, 396, 521, 537, 539, 596], "ζ = 1": [-62, -47, -40, -40, -24, -23, 32, 55, 62, 62, 67, 68, 87, 98, 105, 167, 169, 182, 267, 289, 298, 353, 360, 376, 388, 395, 529, 536, 539, 551]}, "(0, 0, ζ)": {"ζ = 0": [-58, -35, 0, 0, 0, 7, 16, 45, 46, 52, 57, 65, 72, 91, 137, 147, 176, 232, 274, 285, 300, 355, 356, 357, 372, 373, 529, 541, 541, 574], "ζ = 1/2*": [-66, -26, -26, -17, -9, 9, 12, 38, 49, 63, 63, 71, 89, 91, 134, 152, 179, 200, 280, 299, 301, 353, 359, 359, 369, 373, 527, 541, 542, 575], "ζ = 1": [-78, -46, -30, -20, -15, 11, 28, 40, 45, 62, 73, 89, 90, 105, 126, 157, 182, 183, 275, 303, 312, 351, 361, 362, 366, 373, 525, 540, 543, 576]}}, "density_of_states": {"bin_width_cm-1": 40, "percent_of_modes": [9, 16, 8, 2, 8, 2, 3, 7, 7, 10, 0, 0, 0, 10, 3, 0], "percent_imaginary": 15.5}, "mean_frequency_cm-1": null, "zero_point_energy_meV_per_atom": null, "vibrational_entropy_J_per_K_mol_atoms": null, "isochoric_heat_capacity_J_per_K_mol_atoms": null}, "structure": {"cell": {"a": 7.367, "b": 8.866, "c": 10.456}, "sites": [["In", "4a", 0, 0, 0], ["In", "8f", 0.25, 0.25, 0.25], ["Al", "4b", 0, 0, 0.5], ["F", "8h", 0, 0.2957, 0], ["F", "16n", 0.1747, 0, 0.3771]], "relaxed_in": "r²SCAN", "starting_structure": "a calculated one from the Alexandria database"}, "ground_state": {"method": "r²SCAN", "program": "our DFT code", "energy_above_hull_meV_per_atom": 110, "magnetic_order": "none"}, "notes_on_the_results": {"notes": ["There are imaginary modes at 5 of the 5 wavevectors that were calculated. The lowest calculated mode is 84i cm⁻¹ at the zone-boundary point q = (1, 0, 0). It has 87% of its kinetic energy on F and 13% on In. F moves furthest. So the crystal would distort at 0 K, unless zero-point motion prevents it. Heat can make such a structure stable, which harmonic phonons can't show.", "The sums over the modes don't count as values, since they need every mode to be real. With every imaginary mode, which is 15.5% of all, taken as a real one of the same size, the sums over the zone give a mean frequency of 207 cm⁻¹, a zero-point energy of 38.5 meV per atom, and at 298 K an entropy of 40.1 and a heat capacity of 22.0 J/(K·mol of atoms). The lowest gap in the spectrum runs from 232 to 266 cm⁻¹."]}, "run_times": {"this_property": ["Our DFT code, r²SCAN single point (10 atoms, 6×6×6 k-mesh): 21 s on 4 vCPUs (Intel Xeon).", "Our DFT code, r²SCAN single point, 46 runs: from 5 s (10 atoms, 6×6×6 k-mesh) to 40 s (20 atoms, 108 k-points) on 16 vCPUs, summing to 16 min.", "Our DFT code, r²SCAN DFPT permittivity and Born charges with their ground state (10 atoms, 144 k-points, 8×8×8 k-mesh for the density and further k-points of its own for the field's response): 61 s on 16 vCPUs (AMD EPYC).", "phonopy, phonon spectrum and thermal properties from given force constants (10 atoms): 2 s on 4 vCPUs (AMD EPYC).", "phonopy, phonon density of states from given force constants (10 atoms): 2 s on 4 vCPUs (AMD EPYC).", "phonopy, phonon dispersion from given force constants (10 atoms): 1 s on 4 vCPUs (AMD EPYC).", "Together these used 4.6 vCPU-hours."]}}